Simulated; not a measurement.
{"formula": "Cu14ZnSi", "space_group": "Amm2", "property": "plasma frequency and Fermi velocity", "method": {"name": "r²SCAN", "program": "The DFT code and BoltzTraP2 26.3.1", "known_error": "In our tests on 28 metals, its plasma frequencies missed the measured ones by 13% in the median and were mostly too high, most of all in the magnets Fe and FeSn, at 1.7 and 2.6 times the measured."}, "notes": ["BoltzTraP2 interpolated the bands from 9359 irreducible k-points. The sums over the Fermi surface are at 300 K, without spin–orbit coupling. The plasma frequency is Drude's, unscreened. All electrons are taken to have one mean free path λ, which isn't calculated. Correlations that make electrons heavier are left out."], "values": {"plasma_frequency_eV": 6.38, "rms_fermi_velocity_1e5_m_per_s": 7.66, "resistivity_times_mean_free_path_1e-16_ohm_m2": 10.1, "lowest_plasma_frequency_eV": 6.12, "highest_plasma_frequency_eV": 6.84, "resistivity_times_mean_free_path_along_best_axis_1e-16_ohm_m2": 9.2, "resistivity_times_mean_free_path_along_worst_axis_1e-16_ohm_m2": 10.8}, "structure": {"cell": {"a": 8.284, "b": 5.153, "c": 8.706}, "sites": [["Cu", "2a", 0, 0, 0.0001], ["Cu", "2a", 0, 0, 0.5007], ["Cu", "4c", 0.2446, 0, 0.1709], ["Cu", "4c", 0.2506, 0, 0.6715], ["Cu", "4d", 0, 0.2485, 0.7511], ["Cu", "4e", 0.5, 0.2485, 0.0933], ["Cu", "8f", 0.25, 0.2482, 0.921], ["Zn", "2b", 0.5, 0, 0.3429], ["Si", "2b", 0.5, 0, 0.8434]], "relaxed_in": "r²SCAN", "starting_structure": "a calculated one from the Alexandria database"}, "ground_state": {"method": "r²SCAN", "program": "dft", "energy_above_hull_meV_per_atom": 29, "magnetic_order": "none"}, "notes_on_the_results": {"notes": ["The plasma frequency is 6.84 eV along a, 6.16 along b and 6.12 along c, with a root mean square of 6.38. On their own k-mesh, these sums have 0.31 states per eV and atom at the Fermi level.", "The resistivity times λ is 9.20 × 10⁻¹⁶ Ω m² along a, 10.3 along c and 10.8 along b, with a harmonic mean of 10.1."]}, "run_times": {"this_property": ["r²SCAN single point with band energies, 35 runs (16 atoms, 256 k-points): from 23 s (bands at 78 k-points) to 2.1 min (bands at 551 k-points) on 16 vCPUs, summing to 47 min.", "BoltzTraP2, band interpolation and Boltzmann transport, 4 runs (16 atoms): from 10 s (7 bands, 78 irreducible k-points) to 28 s (7 bands, 1,248 irreducible k-points) on 4 vCPUs (Intel Xeon), summing to 64 s.", "BoltzTraP2, band interpolation and Boltzmann transport, 2 runs (16 atoms, 7 bands): 53 s (3,430 irreducible k-points) and 5.7 min (9,359 irreducible k-points) on 32 vCPUs (AMD EPYC).", "Together these used 16 vCPU-hours."]}}